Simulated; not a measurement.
{"step": "BH2Cl* → BH2* + Cl*", "face": "Ru(0001)", "about": "Part of a network of reactions for the thermal atomic layer deposition of Ru on itself. The slab was cut from the crystal at rev-vdW-DF2's lattice (a = 2.711, c = 4.276 Å), and is 6.4 Å thick, with its lowest 50% of atoms held. In rev-vdW-DF2's tests of this slab with Cl, CO and an adatom, a finer k-mesh than the energies' moved an energy of adsorption by up to 0.01 eV (0.5%), a wider cell (where the site was the same) by 0.01 eV (0.6%), and more held layers by 0.07 eV (3.3%), where the percentages are of those energies' mean size.", "method": "Plane-wave PAW DFT in our DFT code. rev-vdW-DF2 made the structures and vibrations, from starts that learned potentials proposed, and r²SCAN+rVV10, optB88-vdW and RPBE are single points on those structures. optB88-vdW is close kin to rev-vdW-DF2, so their agreement shows little, and RPBE has no dispersion, so it binds large fragments too weakly. A star marks what is adsorbed. Each fragment is alone in its cell on a clean face, where a film that grows is crowded and rough. Energies are electronic, with no zero-point energy unless they say so. The slab is Ru64, with its lowest 32 atoms held, in a cell of 1.02 nm² by 22.5 Å, with a dipole correction. Its k-mesh is 2×2 shifted for structures and 3×3 shifted for energies, which are extrapolated from a Gaussian smearing of 0.2 eV. Each energy had a search for lower electronic states. rev-vdW-DF2's also tested for a magnet, and the other methods have spin only where it found one. Wavenumbers are with the slab held still, so by the reduced mass the stretch of a bond to one of its atoms is too low, by up to about half where that atom is much the lighter. Reactants and products are each at their lowest found, and apart, from runs that aren't among those timed here. Free molecules and solids were relaxed in rev-vdW-DF2 too, in cells and meshes of their own, and each method has one cutoff for them and the slab. Atoms count as bonded within 1.22 times the sum of their covalent radii plus 0.1 Å, and hollows of different stacking aren't told apart.", "search": "The learned potential PET-MAD began 18 scans and 40 guesses with the bonds half made, and refined the lowest, which it also tried at 24 other places. Another learned potential climbed from 32 copies of the lowest tops. DFT tried 2 of the lowest paths, and a lower one may exist. Moves between sites and conformers are taken to be faster than the step. One calculator jumped between all these structures, which is the likely cause of any warning on its trajectory's energy.", "known_errors": ["Against 15 barriers of small molecules on Ru, Rh, Ir and NiAl, derived from measurements (three are those of functionals that match molecular beams, one of them RPBE), the mean absolute error was 0.41 eV (46% of the mean size) in rev-vdW-DF2, 0.50 (55%) in r²SCAN+rVV10, 0.35 (39%) in optB88-vdW and 0.16 (18%) in RPBE. On average rev-vdW-DF2 put the 7 from the gas 0.56 eV (77%) too low, the 5 splittings on the surface 0.29 eV (31%) too low and the 3 recombinations 0.28 eV (22%) too high. In rev-vdW-DF2, 29 differences between them of over 0.2 eV (0.87 on average) were 58% off, and 86% had the right sign. So rev-vdW-DF2 missed our pass mark (0.2 eV and 25%, with differences under 50% off and 85% right in sign). RPBE met it. Trends between faces are barely tested. No measured case had a halogen, a precursor or a large ligand, or was on Mo or a silicide.", "A random 162 steps were searched again on PET-MAD alone, about three times as hard and from another seed. In rev-vdW-DF2 its top was over 0.1 eV lower (about 14% of a typical barrier) in 24, and that much higher in 11. Only 10 of the lower ones were converged saddles that lead to the products, and those were at most 0.5 eV lower.", "As a test of the program alone, VASP made r²SCAN+rVV10 single points on the same structures for 1099 steps of smaller fragments without spin. Its barriers differed from our DFT code's by a mean 0.004 eV (0.6% of their mean size), and by at most 0.03."], "outcome": "The top is a saddle that was converged on DFT's forces, with a negative curvature along its mode. DFT relaxations from its two sides gave the structures before and after it. Those could stop at 0.05 eV/Å, so either may be a shelf and no true minimum.", "top_above_the_reactants_eV": {"rev-vdW-DF2": 0.31, "r²SCAN+rVV10": 0.31, "optB88-vdW": 0.29, "RPBE": 0.36, "range": "0.07 eV, 22% of their mean size (0.02 eV without RPBE)"}, "top_above_the_free_molecule_eV": {"rev-vdW-DF2": -2.33, "r²SCAN+rVV10": -2.71, "optB88-vdW": -2.14, "RPBE": -1.42, "range": "1.29 eV, 60% of their mean size (0.57 eV without RPBE)", "signs": "agree"}, "reaction_energy_eV": {"rev-vdW-DF2": -0.46, "r²SCAN+rVV10": -0.53, "optB88-vdW": -0.44, "RPBE": -0.3, "range": "0.23 eV, 53% of their mean size (0.09 eV without RPBE)", "signs": "agree"}, "rates": {"about": "By transition-state theory, at kT/h over the highest in free energy of the top and the two sides, with no tunnelling, diffusion or count of equivalent paths. Where two fragments meet, a constant is per site, and is to be multiplied by both coverages. The adsorbate's atoms vibrate harmonically on a rigid slab, with imaginary modes and those under 50 cm⁻¹ raised to that, which understates the entropy of what is loosely bound.", "°C": [200, 300, 400], "forward": {"rev-vdW-DF2_zero_point_change_to_the_top_eV": -0.03, "rev-vdW-DF2_prefactor_over_the_top_at_300_°C_per_s": "7.0e+12", "log10_rate_constant_per_s": {"rev-vdW-DF2": [9.9, 10.4, 10.8], "r²SCAN+rVV10": [9.9, 10.4, 10.8], "optB88-vdW": [10.1, 10.6, 11.0], "RPBE": [9.3, 10.0, 10.4], "range": [0.8, 0.6, 0.6], "range_without_RPBE": [0.2, 0.2, 0.2]}}, "backward": {"rev-vdW-DF2_zero_point_change_to_the_top_eV": 0.0, "rev-vdW-DF2_prefactor_over_the_top_at_300_°C_per_s": "8.2e+12", "log10_rate_constant_per_s": {"rev-vdW-DF2": [4.7, 6.1, 7.2], "r²SCAN+rVV10": [4.0, 5.6, 6.7], "optB88-vdW": [5.1, 6.5, 7.5], "RPBE": [5.8, 7.1, 7.9], "range": [1.8, 1.5, 1.2], "range_without_RPBE": [1.1, 0.9, 0.8]}}, "from_the_gas": {"about": "Of an ideal gas that is trapped at every collision, and then either leaves or takes this step, on 15 sites a nm².", "collisions_per_site_and_s_at_10_Pa": [12000.0, 11000.0, 9700.0], "log10_chance_per_collision": {"rev-vdW-DF2": [0.0, 0.0, 0.0], "r²SCAN+rVV10": [0.0, 0.0, 0.0], "optB88-vdW": [0.0, 0.0, 0.0], "RPBE": [0.0, 0.0, 0.0], "range": [0.0, 0.0, 0.0], "range_without_RPBE": [0.0, 0.0, 0.0]}}}, "in_rev-vdW-DF2": {"apart": {"BH2Cl*": "B to 3 Ru; H to 1 Ru (×2); Cl to 1 Ru", "BH2*": "B to 3 Ru; H to 1 Ru (×2)", "Cl*": "Cl to 3 Ru"}, "along_the_path": {"before": {"eV_against_the_top_on_the_structures_mesh": -0.3, "parting_B1–Cl4_Å": 1.87, "bonded": "B to 3 Ru; H to 1 Ru (×2); Cl to 1 Ru"}, "top": {"eV_against_the_top_on_the_structures_mesh": 0.0, "parting_B1–Cl4_Å": 2.41, "bonded": "B to 3 Ru; H to 1 Ru (×2); Cl to 1 Ru"}, "after": {"eV_against_the_top_on_the_structures_mesh": -0.65, "parting_B1–Cl4_Å": 3.4, "bonded": "B to 3 Ru; H to 1 Ru (×2); Cl to 3 Ru"}}, "at_the_top": {"bonds_to_the_slab_Å": {"B1–Ru(s)": [2.09, 2.09, 2.18], "H2–Ru(s)": [1.88], "H3–Ru(s)": [1.88], "Cl4–Ru(s)": [2.37]}, "own_bonds_Å": {"B1–H2": 1.3, "B1–H3": 1.3}, "bader_charge_e": -0.48, "bader_charges_e": {"B1": 0.8, "H2": -0.42, "H3": -0.42, "Cl4": -0.44}, "work_function_eV": {"clean": 5.3, "with_it": 5.26}, "d_band_centre_of_the_bonded_atoms_when_clean_eV": -1.46, "largest_move_of_a_slab_atom_Å": 0.1, "wavenumbers_cm-1": "144i 44 261 314 420 444 592 699 801 1120 1881 1949", "structure_Å": "B1 0.00 0.00 1.38; H2 0.13 1.19 1.89; H3 -0.96 -0.71 1.88; Cl4 1.90 -1.11 2.36; Ru(s) -1.36 -0.87 0.05; Ru(s) 1.49 -0.86 0.04; Ru(s) 0.07 1.61 0.05"}}, "notes": ["No barrier was sought between the gas and its adsorbed state."], "run_times": ["a search for a fragment's poses with the learned potential PET-MAD (68 atoms): 143 s on 16 vCPUs (Intel Xeon).", "a search for a step's saddles with the learned potential PET-MAD (68 atoms): 449 s on 16 vCPUs (Intel Xeon).", "rev-vdW-DF2 search for a saddle and its ends in our DFT code, with the learned potential PET-MAD choosing the steps (68 atoms): 752 s on 16 vCPUs (Intel Xeon).", "rev-vdW-DF2 relaxation of a slab in our DFT code (64 atoms): 29 s on 16 vCPUs (AMD EPYC).", "rev-vdW-DF2 single point on a slab in our DFT code, with a search for lower electronic states, 3 runs (64 to 68 atoms): 16 to 310 s each on 16 vCPUs (AMD EPYC).", "r²SCAN+rVV10 single point on a slab in our DFT code, with a search for lower electronic states, 2 runs (64 to 68 atoms): 130 to 301 s each on 16 vCPUs (AMD EPYC, Intel Xeon).", "optB88-vdW single point on a slab in our DFT code, with a search for lower electronic states, 2 runs (64 to 68 atoms): 32 to 64 s each on 16 vCPUs (AMD EPYC, Intel Xeon).", "RPBE single point on a slab in our DFT code, with a search for lower electronic states, 2 runs (64 to 68 atoms): 24 to 116 s each on 16 vCPUs (AMD EPYC, Intel Xeon).", "searches for saddles and their ends with a learned potential, and not DFT (68 atoms): 15 s on one shared H100.", "rev-vdW-DF2 force constants of an adsorbate by finite differences in our DFT code (68 atoms): 602 s on 16 vCPUs (Intel Xeon)."]}